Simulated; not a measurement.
{"formula": "SrMg2Zn2In2", "space_group": "R-3m", "property": "orbital make-up of the electronic states", "method": {"name": "r²SCAN, with Löwdin's projections of the states", "program": "our DFT code", "known_error": "In our tests on 61 crystals, our DFT code and VASP agreed within 0.05 eV on a centre and 1 point on a share nine times in ten, but another choice of orbitals often changes a share by 10 to 60% of itself, and typically moves a centre by 0.1 eV, or by 0.3 for an early metal's d and 0.7 for a metal's p."}, "notes": ["Our DFT code projects the states on free atoms' orbitals, made orthogonal by Löwdin's method, and our own script averages over energy, so counts and shares are approximate.", "A shell's centre is the mean energy of the middle 80% of its filled states, over all its element's atoms, and its marks are the means around their 10% and 90% points. Its count includes its share of the bonds, so a formally empty shell has one too.", "In our tests against measurement (in arXiv:1505.05245 and arXiv:2007.11150), r²SCAN put the d states of Zn and Cd 1.6 to 3.2 eV too high.", "Energies are from the Fermi level, and states are counted down to −17 eV. A shell may have gaps between its marks, so its centre is a mean and needn't be a level. Weight in a distant band can pull a mark far out, and the centre too.", "Densities of states are of both spins, and are converged to about 5%, except beside narrow peaks and in dips. Those at the Fermi level are averaged over about 0.1 eV, so beside a steep edge they take in its tail.", "The rest of the states lies in shells that aren't named, such as most elements' outer s, or in no orbital, as between the atoms. Most metals' empty p shells aren't projected on, so their neighbours' counts and shares take in part of that weight.", "The empty d shell of Sr is projected on for the shares, and not for the counts.", "The d shell of Sr is wide enough to take in part of the neighbours' states, so its weight at the Fermi level can be too high.", "These states are calculated without spin–orbit coupling, which would split In 5p."], "values": {"filled_shells": {"Zn 3d": {"electrons_per_atom": 10.0, "centre_eV": -7.64, "lower_mark_eV": -7.8, "upper_mark_eV": -7.5}, "In 5s": {"electrons_per_atom": 1.6, "centre_eV": -6.0, "lower_mark_eV": -8.2, "upper_mark_eV": -2.5}, "In 5p": {"electrons_per_atom": 3.8, "centre_eV": -2.23, "lower_mark_eV": -5.3, "upper_mark_eV": -0.6}}, "states_at_the_fermi_level_per_eV_per_atom": 0.26, "mean_states_per_eV_per_atom_in_ranges_from_the_fermi_level": {"−1.5 to 0 eV": 0.41, "−0.3 to 0 eV": 0.27, "0 to 0.3 eV": 0.25, "0 to 1.5 eV": 0.33}, "shares_at_the_fermi_level_percent": {"In 5p": 35, "Sr 4d": 30, "In 5s": 1, "Zn 3d": 1, "the rest": 33}, "states_at_the_fermi_level_per_eV_per_atom_of_its_element": {"Sr 4d": 0.56, "Zn 3d": 0.007, "In 5s": 0.013, "In 5p": 0.32}}, "structure": {"cell": {"a": 4.628, "c": 27.377}, "sites": [["Sr", "3a", 0, 0, 0], ["Mg", "6c", 0, 0, 0.1362], ["Zn", "6c", 0, 0, 0.4193], ["In", "6c", 0, 0, 0.2489]], "relaxed_in": "r²SCAN", "starting_structure": "a calculated one from the Alexandria database"}, "ground_state": {"method": "r²SCAN", "program": "our DFT code", "energy_above_hull_meV_per_atom": 66, "magnetic_order": "none"}, "notes_on_the_results": {"notes": ["Within 1.5 eV of the Fermi level the density of states, per eV and atom and averaged over about 0.1 eV, is highest (0.70) at +1.30 eV. Within 1.5 eV of the Fermi level it is lowest (0.22) at +0.55 eV."]}, "run_times": {"this_property": ["Our DFT code, r²SCAN single point with density of states, 2 runs (7 atoms, 9×9×9 k-mesh, 17×17×17 k-mesh for the density of states): 25 to 26 s each on 16 vCPUs (AMD EPYC).", "Of these, the runs added for the analysis of the shells (methods run: r²SCAN) used 6.9 vCPU-minutes.", "Of these, the runs added for the analysis of the Fermi level (methods run: r²SCAN) used 6.7 vCPU-minutes.", "A calculation may also rest on runs that weren't added for it."]}}